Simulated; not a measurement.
{"formula": "Tl3In(AsO4)2", "space_group": "C2/m", "property": "spin–orbit splittings at the band edges", "method": {"name": "r²SCAN with spin–orbit coupling", "program": "dft", "known_error": "In our tests on 11 semiconductors with no atom heavier than tellurium, r²SCAN's split-off energies were typically 5% under the measured ones (in Carrier and Wei, arXiv:cond-mat/0403409), while its gaps are usually too narrow, and its spin splittings have had only one test against measurement (Sakano et al., arXiv:1205.3005)."}, "notes": ["The bands, and so the gap, were made self-consistent with spin–orbit coupling, with no atom moved.", "The crystal has an inversion, which with time reversal keeps every level twofold, so no band's spins are split.", "Coordinates of k are in the reciprocal axes of the conventional cell.", "The remaining notes are on the crystal's structure and ground state.", "The gap in r²SCAN is typically 20 to 30% too narrow, by our tests.", "With spin–orbit coupling a gap in r²SCAN is usually too narrow, so it needn't be nearer the real one than the gap without."], "structure": {"cell": {"a": 9.388, "b": 5.774, "c": 8.405, "beta": 90.59}, "sites": [["Tl", "2a", 0, 0, 0], ["Tl", "4i", 0.3097, 0, 0.7932], ["In", "2c", 0, 0, 0.5], ["As", "4i", 0.3467, 0, 0.3153], ["O", "4i", 0.2294, 0, 0.4655], ["O", "4i", 0.2662, 0, 0.1369], ["O", "8j", 0.0426, 0.2634, 0.6779]], "relaxed_in": "r²SCAN", "starting_structure": "a calculated one, made by putting other elements into a structure from the Materials Project or the Crystallography Open Database and relaxing it with the learned potential PET-OMat"}, "values": {"r²SCAN_gap_without_the_coupling_eV": 3.04, "r²SCAN_gap_with_the_coupling_eV": 2.88, "valence_top_at": "near k = (0.83, 0.33, −0.46)", "conduction_bottom_at": "zone-boundary point k = (0.5, 0.5, −0.5)", "valence_spin_splitting_meV": 0, "valence_spin_splitting_coefficient_α_eV_Å": 0, "conduction_spin_splitting_meV": 0, "conduction_spin_splitting_coefficient_α_eV_Å": 0}, "ground_state": {"method": "r²SCAN", "program": "dft", "energy_above_hull_meV_per_atom": 16, "magnetic_order": "none"}, "notes_on_the_results": {"notes": ["Without the coupling, neither edge is a threefold level that lies clear of the other bands, so no split-off energy is given."]}, "run_times": {"this_property": ["r²SCAN+SOC single point with band energies (14 atoms, 48 k-points, with a search for the band edges over many further k-points): 11 s on 16 vCPUs (Intel Xeon)."]}}